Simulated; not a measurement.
{"formula": "TaPt2Cu", "space_group": "Pmmn", "property": "Bader charges", "method": {"name": "r²SCAN, with Bader's analysis of the density", "program": "our DFT code", "known_error": "In our tests on over 100 crystals, our DFT code's and VASP's mean charges of an element differed by 0.01 e in the median, and by about 0.3 e at most, in perchlorates, where our DFT code's match a calculation with all the electrons."}, "notes": ["A Bader charge is not an oxidation state: in a salt it's usually smaller, and in an alloy it also counts how the atoms share the space.", "Our own script averages the atoms' charges, and gives any maximum of the density on a bond between two like atoms of a non-metal or metalloid to those atoms.", "Electrons between the atoms, as in an electride, count as an atom's unless the density has a maximum there.", "The values leave out spin–orbit coupling."], "structure": {"origin_choice": 2, "cell": {"a": 4.551, "b": 5.493, "c": 4.737}, "sites": [["Ta", "2a", 0.25, 0.25, 0.1615], ["Pt", "4e", 0.25, 0.5013, 0.6815], ["Cu", "2b", 0.25, 0.75, 0.1765]], "relaxed_in": "r²SCAN", "starting_structure": "a calculated one from the Open Quantum Materials Database"}, "values": {"mean_charges_e": {"Ta": 1.75, "Pt": -0.93, "Cu": 0.1}, "mean_basin_volumes_Å3": {"Ta": 12.1, "Pt": 18.1, "Cu": 11.0}}, "ground_state": {"method": "r²SCAN", "program": "our DFT code", "energy_above_hull_meV_per_atom": 0, "magnetic_order": "none"}, "run_times": {"this_property": ["Our DFT code, r²SCAN single point with Bader charges (8 atoms, 784 k-points): 45 s on 4 vCPUs (AMD EPYC)."]}}